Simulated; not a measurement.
{"formula": "Ba2Pd2Zn15", "space_group": "R-3m", "property": "Bader charges", "method": {"name": "r²SCAN, with Bader's analysis of the density", "program": "our DFT code", "known_error": "In our tests on over 100 crystals, our DFT code's and VASP's mean charges of an element differed by 0.01 e in the median, and by about 0.3 e at most, in perchlorates, where our DFT code's match a calculation with all the electrons."}, "notes": ["Sites are numbered by element in the order of the structure's list, and are given only where an element's atoms differ by 0.05 e or more.", "A Bader charge is not an oxidation state: in a salt it's usually smaller, and in an alloy it also counts how the atoms share the space.", "Our own script averages the atoms' charges, and gives any maximum of the density on a bond between two like atoms of a non-metal or metalloid to those atoms.", "Electrons between the atoms, as in an electride, count as an atom's unless the density has a maximum there."], "values": {"mean_charges_e": {"Ba": 1.14, "Pd": -0.57, "Zn": -0.08}, "charges_of_unlike_sites_e": {"Zn1": 0.0, "Zn2": -0.08, "Zn3": -0.12}, "mean_basin_volumes_Å3": {"Ba": 24.9, "Pd": 18.9, "Zn": 16.2}}, "structure": {"cell": {"a": 9.258, "c": 13.383}, "sites": [["Ba", "6c", 0, 0, 0.3454], ["Pd", "6c", 0, 0, 0.1071], ["Zn", "9d", 0.5, 0, 0.5], ["Zn", "18f", 0.2749, 0, 0], ["Zn", "18h", 0.1617, 0.8383, 0.1748]], "relaxed_in": "r²SCAN", "starting_structure": "a calculated one from the Alexandria database"}, "ground_state": {"method": "r²SCAN", "program": "our DFT code", "energy_above_hull_meV_per_atom": 71, "magnetic_order": "none"}, "run_times": {"this_property": ["Our DFT code, r²SCAN single point with Bader charges (19 atoms, 7×7×7 k-mesh): 33 s on 16 vCPUs (Intel Xeon)."]}}